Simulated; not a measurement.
{"step": "RhCl(CO)2* → Rh(CO)2* + Cl*", "face": "Rh(111)", "about": "Part of a network of reactions for the thermal atomic layer deposition of Rh on itself. The slab was cut from the crystal at rev-vdW-DF2's lattice (a = 3.811 Å), and is 6.6 Å thick, with its lowest 50% of atoms held. In rev-vdW-DF2's tests of this slab with Cl, CO and an adatom, a finer k-mesh than the energies' moved an energy of adsorption by up to 0.01 eV (0.6%), a wider cell (where the site was the same) by 0.04 eV (2.1%), and more held layers by 0.06 eV (3.0%), where the percentages are of those energies' mean size. The clean slab has no moment in rev-vdW-DF2, but r²SCAN+rVV10 has a magnetic state that is 3 meV an atom lower, which isn't used.", "method": "Plane-wave PAW DFT in our DFT code. rev-vdW-DF2 made the structures and vibrations, from starts that learned potentials proposed, and r²SCAN+rVV10, optB88-vdW and RPBE are single points on those structures. optB88-vdW is close kin to rev-vdW-DF2, so their agreement shows little, and RPBE has no dispersion, so it binds large fragments too weakly. A star marks what is adsorbed. Each fragment is alone in its cell on a clean face, where a film that grows is crowded and rough. Energies are electronic, with no zero-point energy unless they say so. The slab is Rh64, with its lowest 32 atoms held, in a cell of 1.01 nm² by 25 Å, with a dipole correction. Its k-mesh is 2×2 shifted for structures and 3×3 shifted for energies, which are extrapolated from a Gaussian smearing of 0.2 eV. Each energy had a search for lower electronic states. rev-vdW-DF2's also tested for a magnet, and the other methods have spin only where it found one. Wavenumbers are with the slab held still, so by the reduced mass the stretch of a bond to one of its atoms is too low, by up to about half where that atom is much the lighter. Reactants and products are each at their lowest found, and apart, from runs that aren't among those timed here. For a metal complex that any cycle doses, a whole silane, H2, O2, O3 and N2O, that is only among the forms in which it lands from the gas. Free molecules and solids were relaxed in rev-vdW-DF2 too, in cells and meshes of their own, and each method has one cutoff for them and the slab. Atoms count as bonded within 1.22 times the sum of their covalent radii plus 0.1 Å, and hollows of different stacking aren't told apart.", "search": "The learned potential PET-MAD began 18 scans and 40 guesses with the bonds half made, and refined the lowest, which it also tried at 24 other places. Another learned potential climbed from 32 copies of the lowest tops. DFT tried 2 of the lowest paths, and a lower one may exist. Moves between sites and conformers are taken to be faster than the step. One calculator jumped between all these structures, which is the likely cause of any warning on its trajectory's energy.", "known_errors": ["Against 15 barriers of small molecules on Ru, Rh, Ir and NiAl, derived from measurements (three are those of functionals that match molecular beams, one of them RPBE), the mean absolute error was 0.41 eV (46% of the mean size) in rev-vdW-DF2, 0.50 (55%) in r²SCAN+rVV10, 0.35 (39%) in optB88-vdW and 0.16 (18%) in RPBE. On average rev-vdW-DF2 put the 7 from the gas 0.56 eV (77%) too low, the 5 splittings on the surface 0.29 eV (31%) too low and the 3 recombinations 0.28 eV (22%) too high. In rev-vdW-DF2, 29 differences between them of over 0.2 eV (0.87 on average) were 58% off, and 86% had the right sign. So rev-vdW-DF2 missed our pass mark (0.2 eV and 25%, with differences under 50% off and 85% right in sign). RPBE met it. Trends between faces are barely tested. No measured case had a halogen, a precursor or a large ligand, or was on Mo or a silicide.", "In all 26 whole reactions that were checked against tabulated enthalpies (of metal halides, carbonyls and RuO₄), all four methods put the way from the gaseous precursor to the film too far uphill, by a mean 1.6 to 1.9 eV a molecule (47% to 57% of the mean size). Their spread doesn't show this error, and how it's shared among the steps is unknown.", "A random 162 steps were searched again on PET-MAD alone, about three times as hard and from another seed. In rev-vdW-DF2 its top was over 0.1 eV lower (about 14% of a typical barrier) in 24, and that much higher in 11. Only 10 of the lower ones were converged saddles that lead to the products, and those were at most 0.5 eV lower.", "As a test of the program alone, VASP made r²SCAN+rVV10 single points on the same structures for 1099 steps of smaller fragments without spin. Its barriers differed from our DFT code's by a mean 0.004 eV (0.6% of their mean size), and by at most 0.03."], "outcome": "The top is a saddle that was converged on DFT's forces, with a negative curvature along its mode. DFT relaxations from its two sides gave the structures before and after it. Those could stop at 0.05 eV/Å, so either may be a shelf and no true minimum.", "top_above_the_reactants_eV": {"rev-vdW-DF2": 0.23, "r²SCAN+rVV10": 0.25, "optB88-vdW": 0.24, "RPBE": 0.19, "range": "0.06 eV, 26% of their mean size (0.02 eV without RPBE)"}, "top_above_the_free_molecule_eV": {"rev-vdW-DF2": -3.34, "r²SCAN+rVV10": -3.88, "optB88-vdW": -3.3, "RPBE": -1.73, "range": "2.15 eV, 70% of their mean size (0.58 eV without RPBE)", "signs": "agree"}, "reaction_energy_eV": {"rev-vdW-DF2": -0.25, "r²SCAN+rVV10": -0.31, "optB88-vdW": -0.15, "RPBE": -0.09, "range": "0.22 eV, 110% of their mean size (0.16 eV without RPBE)", "signs": "agree"}, "rates": {"about": "By transition-state theory, at kT/h over the highest in free energy of the top and the two sides, with no tunnelling, diffusion or count of equivalent paths. Where two fragments meet, a constant is per site, and is to be multiplied by both coverages. The adsorbate's atoms vibrate harmonically on a rigid slab, with imaginary modes and those under 50 cm⁻¹ raised to that, which understates the entropy of what is loosely bound.", "°C": [200, 300, 400], "forward": {"rev-vdW-DF2_zero_point_change_to_the_top_eV": -0.01, "rev-vdW-DF2_prefactor_over_the_top_at_300_°C_per_s": "3.1e+12", "log10_rate_constant_per_s": {"rev-vdW-DF2": [10.1, 10.5, 10.8], "r²SCAN+rVV10": [9.9, 10.3, 10.7], "optB88-vdW": [10.1, 10.5, 10.8], "RPBE": [10.5, 10.9, 11.1], "range": [0.6, 0.6, 0.4], "range_without_RPBE": [0.2, 0.2, 0.1]}}, "backward": {"rev-vdW-DF2_zero_point_change_to_the_top_eV": 0.0, "rev-vdW-DF2_prefactor_over_the_top_at_300_°C_per_s": "1.5e+13", "log10_rate_constant_per_s": {"rev-vdW-DF2": [8.0, 8.9, 9.6], "r²SCAN+rVV10": [7.1, 8.2, 9.0], "optB88-vdW": [9.0, 9.7, 10.3], "RPBE": [10.2, 10.7, 11.1], "range": [3.1, 2.5, 2.1], "range_without_RPBE": [1.9, 1.5, 1.3]}}, "from_the_gas": {"about": "Of an ideal gas that is trapped at every collision, and then either leaves or takes this step, on 15 sites a nm².", "collisions_per_site_and_s_at_10_Pa": [5800.0, 5300.0, 4900.0], "log10_chance_per_collision": {"rev-vdW-DF2": [0.0, 0.0, 0.0], "r²SCAN+rVV10": [0.0, 0.0, 0.0], "optB88-vdW": [0.0, 0.0, 0.0], "RPBE": [0.0, 0.0, 0.0], "range": [0.0, 0.0, 0.0], "range_without_RPBE": [0.0, 0.0, 0.0]}}}, "in_rev-vdW-DF2": {"apart": {"RhCl(CO)2*": "Rh to 3 Rh; C to 1 Rh (×2); Cl to 2 Rh", "Rh(CO)2*": "Rh to 3 Rh; C to 1 Rh; C to 3 Rh", "Cl*": "Cl to 3 Rh"}, "along_the_path": {"before": {"eV_against_the_top_on_the_structures_mesh": -0.13, "parting_Rh1–Cl6_Å": 2.55, "bonded": "Rh to 3 Rh; C to 1 Rh (×2); Cl to 2 Rh"}, "top": {"eV_against_the_top_on_the_structures_mesh": 0.0, "parting_Rh1–Cl6_Å": 3.29, "bonded": "Rh to 3 Rh; C to 1 Rh (×2); Cl to 2 Rh"}, "after": {"eV_against_the_top_on_the_structures_mesh": -0.07, "parting_Rh1–Cl6_Å": 3.87, "bonded": "Rh to 3 Rh; C to 1 Rh (×2); Cl to 3 Rh"}}, "at_the_top": {"bonds_to_the_slab_Å": {"Rh1–Rh(s)": [2.52, 2.71, 2.75], "C2–Rh(s)": [1.95], "C4–Rh(s)": [1.95], "Cl6–Rh(s)": [2.41, 2.42]}, "own_bonds_Å": {"Rh1–C2": 2.0, "C2–O3": 1.18, "Rh1–C4": 2.0, "C4–O5": 1.18}, "bader_charge_e": -0.58, "bader_charges_e": {"Rh1": 0.3, "C2": 0.84, "O3": -1.07, "C4": 0.83, "O5": -1.07, "Cl6": -0.4}, "work_function_eV": {"clean": 5.43, "with_it": 5.56}, "d_band_centre_of_the_bonded_atoms_when_clean_eV": -1.77, "largest_move_of_a_slab_atom_Å": 0.21, "wavenumbers_cm-1": "77i 42 58 64 91 136 163 203 207 227 380 384 389 413 430 484 1790 1810", "structure_Å": "Rh1 0.00 0.00 2.18; C2 -1.92 -0.56 2.10; O3 -2.61 -0.76 3.03; C4 -0.30 1.98 2.15; O5 -0.41 2.68 3.10; Cl6 1.01 -3.12 2.00; Rh(s) -1.74 -0.49 0.15; Rh(s) -0.32 1.88 0.21; Rh(s) 1.08 -0.47 -0.05; Rh(s) -0.35 -2.82 0.03; Rh(s) 2.40 -2.79 0.04"}}, "notes_on_the_results": {"doubts": ["Rh(CO)2* has a ligand that touches its Rh only by another atom than the usual C, which is 2.59 Å away."]}, "run_times": ["a search for a fragment's poses with the learned potential PET-MAD (70 atoms): 605 s on 16 vCPUs (AMD EPYC).", "a search for a step's saddles with the learned potential PET-MAD (70 atoms): 454 s on 16 vCPUs (AMD EPYC).", "rev-vdW-DF2 search for a saddle and its ends in our DFT code, with the learned potential PET-MAD choosing the steps (70 atoms): 515 s on 16 vCPUs (AMD EPYC).", "rev-vdW-DF2 relaxation of a slab in our DFT code (64 atoms): 27 s on 16 vCPUs (AMD EPYC).", "rev-vdW-DF2 single point on a slab in our DFT code, with a search for lower electronic states, 3 runs (64 to 70 atoms): 18 to 247 s each on 16 vCPUs (AMD EPYC).", "r²SCAN+rVV10 single point on a slab in our DFT code, with a search for lower electronic states, 2 runs (64 to 70 atoms): 101 to 118 s each on 16 vCPUs (AMD EPYC).", "optB88-vdW single point on a slab in our DFT code, with a search for lower electronic states, 2 runs (64 to 70 atoms): 40 to 41 s each on 16 vCPUs (AMD EPYC).", "RPBE single point on a slab in our DFT code, with a search for lower electronic states, 2 runs (64 to 70 atoms): 29 to 35 s each on 16 vCPUs (AMD EPYC).", "searches for saddles and their ends with a learned potential, and not DFT (70 atoms): 19 s on one shared H100.", "rev-vdW-DF2 force constants of an adsorbate by finite differences in our DFT code (70 atoms): 460 s on 16 vCPUs (AMD EPYC)."]}